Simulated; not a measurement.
{"formula": "Cu2CdSiSe2S2", "space_group": "C2", "property": "point defect", "of": {"defect": "Mg on Cu's site"}, "method": {"name": "HSE06 supercell at one k-point, with the atoms held where r²SCAN left them after a search in PBEsol, and corrected for its size", "program": "VASP 6.6.1, with our DFT code for the band gap and the permittivities, and pydefect 0.10.1 for the correction"}, "notes": ["Charges from +1 to −1 were calculated, in a supercell of 48 atoms whose images lie 10.3 Å apart. There, at one mean-value k-point, away from Γ, VASP relaxed eleven defect structures with PBEsol, and then, with r²SCAN, the best at each charge that the defect held. A relaxation stops, often at its first step in the second functional, once it is predicted to gain under 4 meV more in the first or 8 meV in the second, and that gain is counted. One that runs out of steps may have up to 50 meV left. The size correction (after Kumagai and Oba) uses a static permittivity of 9.6 to 10.7 by axis.", "Only the nearest neighbours are listed, so longer bonds may be left out.", "A shallow level's depth isn't the hybrid's own, since the model takes its mass and permittivity from the study in r²SCAN.", "The remaining notes are on the crystal's structure and ground state.", "r²SCAN puts Cu's and Ag's filled d levels too high, so such a compound's gap is typically 0.6 to 1.1 eV too narrow, and can close."], "caution": "Some of these results are doubtful; see the notes after them.", "values": {"host_band_gap_eV": 1.86, "stable_charges": [1, 0], "transition_levels": [{"charges": "+1/0", "above_valence_band_eV": 1.84, "below_conduction_band_eV": 0.02, "kind": "shallow donor"}]}, "structure": {"cell": {"a": 11.878, "b": 5.59, "c": 5.598, "beta": 117.18}, "sites": [["Cu", "4c", 0.2504, 0, 0.2791], ["Cd", "2a", 0, 0.4972, 0], ["Si", "2b", 0, 0.018, 0.5], ["Se", "4c", 0.1342, 0.7866, 0.8546], ["S", "4c", 0.1269, 0.2277, 0.4059]], "relaxed_in": "r²SCAN", "starting_structure": "a calculated one from the Open Quantum Materials Database"}, "ground_state": {"method": "r²SCAN", "program": "our DFT code", "energy_above_hull_meV_per_atom": 12, "magnetic_order": "none"}, "notes_on_the_results": {"notes": ["VASP then ran HSE06 on two of the defect's structures and on the perfect cell, with the atoms held. Those are the states that were stable in r²SCAN or might become so, and the hybrid hasn't tested any other charge. The valence-band top is the perfect cell's highest level, moved by r²SCAN's step from its k-point to the true top, and the gap of 1.9 eV is HSE06's by our DFT code.", "As the Fermi level rises through the gap, the defect's charge goes from +1 to 0. (+1/0) is shallow: no deeper state of its electron was found, and a hydrogen-like model with a calculated band mass of 0.18 free-electron masses binds it by roughly 0.023 eV. No negative state was found to be stable in the gap.", "Counting from the valence-band top, the study from r²SCAN's energies, in the same gap, has (+1/0) shallow, about 0.023 eV from the conduction-band bottom by a hydrogen-like model.", "At a charge of +1, it has 2 S at 2.42 Å and 2 Se at 2.52 Å, where Cu had 2 S at 2.28 Å and 2 Se at 2.44 Å.", "In HSE06 some of the charge is in a band at a charge of 0, so that state is left out.", "At a charge of −1 the extra electrons spread widely from each of the search's usual starting structures that settled in PBEsol, whose conduction band lies too low. So four distorted starting structures were relaxed again at a k-point where that band lies 0.46 eV higher. The lowest structure that kept those electrons localised was relaxed in r²SCAN at the usual k-point, and kept them there too.", "These further numbers aren't settled. A state at a charge of 0 isn't counted, since some of the charge is in a band. If it is counted, then by HSE06's own states, at +1 and 0, (+1/0) lies 0.63 eV inside the conduction band. The energy of so spread an electron depends on the cell. At its one k-point, the perfect crystal's lowest empty level lies 0.95 eV above the conduction-band bottom, and the electron gains up to 0.13 eV by exchange with itself."], "on_the_method": {"known_error": "Twenty donors' levels were 0.13 eV from measured ones on average, but the eight deeper than 0.1 eV were 0.3 off and the worst 1.2."}}, "run_times": {"this_property": ["Our DFT code, r²SCAN single point (8 atoms, 60 k-points): 9 s on 4 vCPUs (Intel Xeon 6975P-C).", "Our DFT code, HSE06 single point with band energies (8 atoms, 5×5×5 k-mesh, bands at 2 k-points): 2.1 min on 16 vCPUs (AMD EPYC).", "Our DFT code, r²SCAN single point with band energies (8 atoms, 128 k-points, bands at 4 k-points): 16 s on 4 vCPUs (AMD EPYC).", "Our DFT code, r²SCAN DFPT Γ-point phonons, permittivity and Born charges with their ground state (8 atoms, 128 k-points, 363-point k-mesh for the density and further k-points of its own for the field's response): 6.0 min on 4 vCPUs (Intel Xeon 6975P-C).", "pydefect, finite-size charge corrections, 14 runs: 1 to 4 s each on 4 vCPUs, summing to 33 s.", "Its runs, timed or not, include those on the perfect crystal, and the semilocal search for the defect's structures."]}}